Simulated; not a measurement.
{"formula": "LiErO2", "space_group": "I4_1/amd", "property": "lattice thermal conductivity", "of": {"temperature_K": 300}, "method": {"name": "harmonic phonons by finite displacements in r²SCAN", "program": "Our DFT code for the forces and phonopy 4.13 for the interpolation, with our own scripts for the force constants and sums", "known_error": "In our tests of r²SCAN, 11 of 136 crystals with a measured structure had an imaginary mode, and in 7 crystals whose lowest mode was at 20i to 73i cm⁻¹, VASP's lay within 9 cm⁻¹ of it."}, "notes": ["Wavevectors q are in the reciprocal axes of the conventional cell.", "Our tests of these vibrations against measurement had no crystal with a partly filled 4f shell in the core.", "The remaining notes are on the crystal's structure and ground state.", "A real form can lie above another if it is made at high pressure or temperature. DFT can also misrank two forms, as r²SCAN puts rutile above anatase, and hcp Co above bcc.", "Er is calculated as trivalent, with its 4f electrons held in the core, so their moment and levels are left out. Its PAW file is pslibrary's, regenerated with an added f projector that was set by agreement with VASP.", "The gap in r²SCAN is usually too narrow, but the 4f levels that are left out, above all Pr's and Tb's, can really lie inside a wide gap, and make the real one narrower still."], "caution": "The crystal's structure or ground state is in some doubt; see the notes after the results.", "values": {"conductivity_W_per_m_K": null}, "structure": {"origin_choice": 2, "cell": {"a": 4.384, "c": 10.214}, "sites": [["Li", "4a", 0, 0.75, 0.125], ["Er", "4b", 0, 0.25, 0.375], ["O", "8e", 0, 0.25, 0.1525]], "relaxed_in": "r²SCAN", "starting_structure": "a measured one from the Crystallography Open Database"}, "ground_state": {"method": "r²SCAN", "program": "our DFT code", "energy_above_hull_meV_per_atom": 18, "magnetic_order_without_4f_moments": "none"}, "notes_on_the_results": {"notes": ["No conductivity was calculated, since the Boltzmann equation needs every phonon to be real.", "There are imaginary modes at 1 of the 11 wavevectors that were calculated. The lowest calculated mode is 22i cm⁻¹ at q = (2/5, 2/5, 0). It has 83% of its kinetic energy on O, and moves the atoms mostly perpendicular to c. O moves furthest. So the crystal would probably distort at 0 K, unless zero-point motion prevents it. Heat can make such a structure stable, which harmonic phonons can't show.", "The remaining notes are on the crystal's structure and ground state.", "The crystal lies 18 meV per atom above another structure of this formula, one built by analogy with a form of LiDyO₂, in space group Pnma."]}, "run_times": {"this_property": ["Our DFT code, r²SCAN single point, 22 runs: from 8 s (8 atoms, 128 k-points) to 29 s (16 atoms, 64 k-points) on 4 vCPUs (AMD EPYC), summing to 7.5 min.", "Our DFT code, r²SCAN single point, 25 runs: from 13 s (32 atoms, 32 k-points) to 22 s (40 atoms, 24 k-points) on 16 vCPUs (AMD EPYC), summing to 7.3 min.", "Our DFT code, r²SCAN DFPT permittivity and Born charges with their ground state (8 atoms, 128 k-points): 38 s on 4 vCPUs (AMD EPYC).", "phonopy, phonon spectrum and thermal properties from given force constants (8 atoms): 4 s on 4 vCPUs (AMD EPYC).", "phonopy, phonon density of states from given force constants (8 atoms): 3 s on 4 vCPUs (AMD EPYC).", "Together these used 2.5 vCPU-hours."]}}